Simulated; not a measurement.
{"formula": "VMnSb", "space_group": "F-43m", "property": "relaxed structure and formation energy", "method": {"name": "r²SCAN", "program": "dft", "known_error": "On magnetic metals in our tests, it missed measured formation enthalpies by 0.08 eV per atom and volumes by 2% on average. Its competing phases and elements may have used any of our builds. Put on one zero, their energies agreed within 0.13 meV per atom in nine of ten, but about one magnetic run in fifty ended in another state."}, "notes": ["A learned potential took the relaxation's first steps, and DFT finished it. No distortion of lower symmetry was looked for, except any that an order of spins or orbitals brings, so the crystal may be unstable against one.", "The values with spin–orbit coupling rest on a further run, with no atom moved and the spins started along c. All the others leave it out.", "The hull is built from a list of measured and predicted phases of these elements, in the same method. Most of those were relaxed by a learned potential and then loosely by DFT, which in a few left the potential's cell as it was.", "In our tests the cohesive energies of 22 transition metals missed by 0.4 eV per atom on average, and a compound carries its elements' errors in proportion.", "The states at the Fermi level are averaged over about 0.1 eV.", "r²SCAN can give a metal moments that are too large, or that the real one lacks, and can choose the wrong order.", "r²SCAN's large moments on V or Mn made several metals' volumes over 5% too large in our tests."], "structure": {"cell": {"a": 6.093}, "sites": [["V", "4a", 0, 0, 0], ["Mn", "4c", 0.25, 0.25, 0.25], ["Sb", "4b", 0.5, 0.5, 0.5]], "relaxed_in": "r²SCAN", "before_relaxation": {"source": "a calculated one from the Open Quantum Materials Database", "space_group": "F-43m", "cell": {"a": 5.925}, "sites": [["V", "4a", 0, 0, 0], ["Mn", "4c", 0.25, 0.25, 0.25], ["Sb", "4b", 0.5, 0.5, 0.5]]}}, "values": {"formation_energy_eV_per_atom": -0.195, "energy_above_hull_meV_per_atom": 69, "cohesive_energy_eV_per_atom": 3.68, "band_gap_eV": 0.0, "states_at_fermi_level_per_eV_per_atom": 0.43, "unenhanced_sommerfeld_coefficient_mJ_per_K2_per_mol_of_atoms": 1.01, "density_g_per_cm3": 6.69, "volume_Å3_per_atom": 18.85, "magnetic_order": "ferrimagnetic", "kind_of_order_is_decided_in_this_method": true, "net_moment_μB_per_formula_unit": 0.91, "formation_energy_with_spin_orbit_eV_per_atom": -0.193, "band_gap_with_spin_orbit_eV": 0.0, "states_at_fermi_level_with_spin_orbit_per_eV_per_atom": 0.45, "dimensions_of_bonding": 3, "is_polar": false, "nearest_neighbours_Å": {"Mn–Sb": 2.64, "V–Mn": 2.64}, "neighbours": {"V": "4 Mn at 2.64 Å and 6 Sb at 3.05 Å", "Mn": "4 Sb at 2.64 Å and 4 V at 2.64 Å", "Sb": "4 Mn at 2.64 Å and 6 V at 3.05 Å"}, "lowest_mixture_of_other_formulas": [{"formula": "MnSb", "space_group": "P6_3/mmc", "share_of_atoms": 0.5, "formation_energy_eV_per_atom": -0.235, "structure_is_from": "the Materials Project"}, {"formula": "V3Sb", "space_group": "Pm-3n", "share_of_atoms": 0.333, "formation_energy_eV_per_atom": -0.278, "structure_is_from": "the Materials Project"}, {"formula": "VMn", "space_group": "Pm-3m", "share_of_atoms": 0.167, "formation_energy_eV_per_atom": -0.224, "structure_is_from": "the Materials Project"}], "energy_above_that_mixture_meV_per_atom": 52}, "notes_on_the_results": {"notes": ["The formation energy is relative to bcc V, antiferromagnetic δ-Mn (lower in r²SCAN than its usual form) and rhombohedral Sb.", "The crystal lies 69 meV per atom above another structure of this formula, one from our own calculations in space group P4/nmm. That structure has a formation energy of −0.265 eV per atom and 18.2 Å³ per atom, and is listed with 6 atoms in its primitive cell. On its own mesh of k-points, that structure's gap is zero in r²SCAN (a full calculation may find another magnetic order, and a gap that differs by about 1 eV).", "The relaxed crystal is itself among the listed phases, one built by analogy with a form of VFeSb."]}, "run_times": {"relaxation_and_ground_state": ["The learned potential PET-OMat, first guess at the structure, which DFT may not use (3 atoms): 7 s on 4 vCPUs (AMD EPYC).", "r²SCAN single point (3 atoms, 6×6×6 k-mesh, spin-polarised): 12 s on 4 vCPUs (Intel Xeon).", "r²SCAN relaxation (3 atoms, 9×9×9 k-mesh, spin-polarised, 5 steps): 12 s on 4 vCPUs (Intel Xeon).", "r²SCAN relaxation, 2 runs (spin-polarised): 13 s (3 atoms, 16×16×16 k-mesh, 4 steps) and 69 s (6 atoms, 360 k-points, 6 steps) on 16 vCPUs (Intel Xeon).", "r²SCAN single point, 8 runs (spin-polarised): from 8 s (3 atoms, 8×8×8 k-mesh, light settings) to 34 s (6 atoms, 840 k-points) on 4 vCPUs (Intel Xeon), summing to 2.6 min.", "r²SCAN single point with band energies (3 atoms, 16×16×16 k-mesh, bands at 132 k-points, spin-polarised): 23 s on 4 vCPUs (Intel Xeon).", "r²SCAN single point with density of states (3 atoms, 13×13×13 k-mesh, spin-polarised): 15 s on 4 vCPUs (Intel Xeon).", "r²SCAN+SOC single point with density of states (3 atoms, 13×13×13 k-mesh): 55 s on 4 vCPUs (Intel Xeon).", "Together these used 40 vCPU-minutes."]}}